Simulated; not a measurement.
{"formula": "Mg2ScTa3N6", "space_group": "C2/m", "property": "orbital make-up of the electronic states", "method": {"name": "r²SCAN, with Löwdin's projections of the states", "program": "our DFT code", "known_error": "In our tests on 61 crystals, our DFT code and VASP agreed within 0.05 eV on a centre and 1 point on a share nine times in ten, but another choice of orbitals often changes a share by 10 to 60% of itself, and typically moves a centre by 0.1 eV, or by 0.3 for an early metal's d and 0.7 for a metal's p."}, "notes": ["Our DFT code projects the states on free atoms' orbitals, made orthogonal by Löwdin's method, and our own script averages over energy, so counts and shares are approximate.", "A shell's centre is the mean energy of the middle 80% of its filled states, over all its element's atoms, and its marks are the means around their 10% and 90% points. Its count includes its share of the bonds, so a formally empty shell has one too.", "What a shell has below the lowest energy that is counted, as in the 2s bands of N, O and F, is left out, so its count can be short.", "Energies are from the Fermi level, and states are counted down to −12 eV. A shell may have gaps between its marks, so its centre is a mean and needn't be a level. Weight in a distant band can pull a mark far out, and the centre too.", "Densities of states are of both spins, and are converged to about 5%, except beside narrow peaks and in dips. Those at the Fermi level are averaged over about 0.1 eV, so beside a steep edge they take in its tail.", "The rest of the states lies in shells that aren't named, such as most elements' outer s, or in no orbital, as between the atoms. Most metals' empty p shells aren't projected on, so their neighbours' counts and shares take in part of that weight.", "The d shell of Sc is wide enough to take in part of the neighbours' states, so its weight in the filled states and at the Fermi level can be too high.", "These states are calculated without spin–orbit coupling, which would split Ta 5d."], "structure": {"cell": {"a": 5.31, "b": 9.191, "c": 5.464, "beta": 108.82}, "sites": [["Mg", "4g", 0, 0.3341, 0], ["Sc", "2a", 0, 0, 0], ["Ta", "2d", 0, 0.5, 0.5], ["Ta", "4h", 0, 0.1741, 0.5], ["N", "4i", 0.2496, 0, 0.7383], ["N", "8j", 0.2486, 0.331, 0.7482]], "relaxed_in": "r²SCAN", "starting_structure": "a calculated one from the Alexandria database"}, "values": {"filled_shells": {"Sc 3d": {"electrons_per_atom": 1.6, "centre_eV": -4.31, "lower_mark_eV": -7.1, "upper_mark_eV": -0.6}, "Ta 5d": {"electrons_per_atom": 3.1, "centre_eV": -4.7, "lower_mark_eV": -7.6, "upper_mark_eV": -0.5}, "N 2p": {"electrons_per_atom": 4.4, "centre_eV": -5.22, "lower_mark_eV": -7.3, "upper_mark_eV": -3.2}}, "states_at_the_fermi_level_per_eV_per_atom": 0.3, "mean_states_per_eV_per_atom_in_ranges_from_the_fermi_level": {"−1.5 to 0 eV": 0.2, "−0.3 to 0 eV": 0.29, "0 to 0.3 eV": 0.3, "0 to 1.5 eV": 0.28}, "shares_at_the_fermi_level_percent": {"Ta 5d": 65, "N 2p": 22, "Sc 3d": 9, "the rest": 4}, "states_at_the_fermi_level_per_eV_per_atom_of_its_element": {"Sc 3d": 0.31, "Ta 5d": 0.78, "N 2p": 0.14}}, "ground_state": {"method": "r²SCAN", "program": "our DFT code", "energy_above_hull_meV_per_atom": 104, "magnetic_order": "none"}, "notes_on_the_results": {"notes": ["Within 1.5 eV of the Fermi level the density of states, per eV and atom and averaged over about 0.1 eV, is highest (0.36) at +1.25 eV. Within 1.5 eV of the Fermi level it is lowest (0.081) at the lower end of that range."]}, "run_times": {"this_property": ["Our DFT code, r²SCAN single point with density of states (12 atoms, 448 k-points, 2,925-point k-mesh for the density of states): 27 s on 16 vCPUs (AMD EPYC)."]}}